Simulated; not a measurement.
{"material": "amorphous Hf₃₀Nb₂₇Ti₂₃La₂₀ oxide", "nominal_atomic_percent": {"Hf": 9.88, "La": 6.59, "Nb": 8.9, "O": 67.05, "Ti": 7.58}, "how_its_cells_were_made": "The learned potential PET-MAD-S 1.6 cooled 6 melts of about 102 atoms (starting temperature 4100 to 4500 K) at 91 to 99 K/ps, with its pressure corrected to DFT's, to 45% of their starting temperature, and then to 300 K in a few ps. VASP, in r²SCAN+rVV10 without spin, then relaxed each glass's atoms and volume at 0 K. Springs kept the hot anions from pairing. So fast a quench leaves more disorder than a real glass has, and the composition may really crystallise or unmix.", "cell": "Number 6 of 6. One cell's values scatter about the glass's.", "atoms_in_the_cell": {"Hf": 10, "La": 7, "Nb": 9, "O": 67, "Ti": 7}, "structure": {"method": "A learned potential's quench, last relaxed in r²SCAN+rVV10 by our DFT code.", "cubic_cell_side_angstrom": 10.971, "positions_angstrom": {"Hf": [[6.52, 0.08, 5.28], [1.91, 0.6, 0.43], [4.18, 6.5, 9.47], [9.71, 9.05, 6.19], [4.35, 9.22, 10.84], [0.97, 0.46, 5.38], [6.2, 3.5, 6.58], [6.77, 3.08, 2.85], [3.96, 1.15, 3.9], [10.34, 9.47, 2.49]], "La": [[10.28, 2.43, 2.24], [7.14, 6.24, 4.67], [7.56, 4.19, 10.38], [1.75, 8.68, 8.03], [7.24, 0.49, 0.37], [3.24, 8.72, 3.7], [7.12, 9.2, 8.4]], "Nb": [[9.45, 5.6, 7.09], [1.36, 7.93, 0.63], [1.47, 4.55, 0.61], [4.52, 5.87, 1.96], [2.97, 2.97, 6.36], [0.28, 2.46, 8.52], [4.24, 0.18, 8.29], [9.64, 7.6, 9.98], [7.13, 8.79, 2.5]], "O": [[4.71, 10.41, 4.69], [3.02, 10.58, 9.82], [8.13, 10.13, 6.34], [5.51, 10.63, 9.85], [8.37, 4.97, 2.87], [4.69, 7.12, 0.49], [9.92, 1.72, 7.12], [2.87, 6.38, 7.88], [8.12, 0.22, 9.18], [5.22, 4.76, 9.76], [2.73, 5.08, 10.0], [2.12, 3.65, 8.18], [2.76, 7.88, 10.11], [9.51, 4.3, 5.57], [2.38, 2.07, 4.76], [8.24, 2.64, 1.17], [4.72, 2.15, 5.69], [0.32, 8.78, 10.02], [6.04, 7.27, 2.69], [1.08, 8.42, 2.59], [0.36, 10.04, 6.76], [9.18, 7.08, 5.84], [3.47, 0.93, 1.81], [2.53, 7.75, 5.65], [6.25, 1.16, 3.56], [2.66, 9.49, 1.06], [8.47, 10.15, 1.89], [10.74, 1.77, 4.51], [7.56, 1.87, 6.19], [10.35, 9.93, 4.41], [3.38, 2.37, 10.48], [3.11, 10.38, 7.11], [8.9, 6.0, 8.9], [3.92, 1.96, 8.08], [0.54, 6.27, 10.33], [8.48, 2.41, 3.77], [1.45, 2.64, 1.18], [0.26, 0.09, 1.52], [8.69, 6.04, 0.36], [9.39, 8.51, 8.19], [6.8, 2.75, 8.49], [10.35, 7.83, 1.01], [2.55, 4.61, 5.62], [3.37, 4.36, 1.33], [8.77, 7.7, 2.93], [5.84, 2.34, 0.81], [7.0, 9.32, 4.22], [0.79, 1.19, 9.74], [5.19, 6.71, 6.02], [4.58, 2.94, 3.05], [0.54, 3.85, 10.04], [5.79, 10.84, 7.21], [9.31, 2.67, 9.3], [1.42, 1.75, 6.98], [8.14, 8.51, 10.5], [2.19, 6.39, 1.33], [10.95, 4.85, 1.79], [2.22, 10.72, 4.04], [10.8, 4.33, 7.72], [6.44, 4.06, 4.66], [5.78, 9.63, 1.36], [7.53, 5.07, 6.96], [4.46, 4.2, 7.31], [5.04, 8.24, 9.05], [0.24, 6.69, 7.66], [3.87, 6.24, 3.64], [5.99, 4.77, 1.78]], "Ti": [[1.14, 5.39, 8.69], [9.41, 6.08, 1.98], [9.28, 2.53, 5.38], [3.81, 3.57, 9.2], [3.48, 6.27, 5.99], [4.15, 2.61, 1.3], [8.28, 1.66, 8.15]]}}, "density": {"method": "The volume that VASP's r²SCAN+rVV10 gave after the learned potential's quench.", "known_error": "It was 4% from the measured density (root mean square) in 45 oxide glasses and dense films.", "g_per_cm3": 6.29}, "thermal_conductivity": {"method": "Calculated by the harmonic theory of Allen and Feldman, in r²SCAN+rVV10 without spin, by our plane-wave PAW DFT code. That relaxed the cell's atoms again at its volume, to 0.003 eV/Å, and found its force constants by perturbation theory, at 500 eV and Γ. They were interpolated to 4×4×4 wavevectors, with the long-ranged forces of the Born charges. A mode's diffusivity sums its couplings to the others by the heat flux, and we gave that sum's delta function a Gaussian's standard deviation of 1.1 meV, which is four spacings of the lower half of the modes. The modes have Bose–Einstein statistics, and the structure is frozen at every temperature. Anharmonicity, the long free paths of sound waves, any electrons' heat and a film's interfaces are left out.", "known_error": "It usually reads low, and it failed its check on films. For about 55 bulk oxide glasses at room temperature, it gave a median 0.8 of the measured value, and 0.65 to 1.1 for eight in ten. About a quarter of those were measured as diffusivities, which we multiplied by our own heat capacities. For 19 oxide and nitride films the median was 0.8 too, but that range was 0.5 to 1.6, and it predicted the changes between one laboratory's films no better than assuming none. In–Zn and In–Ga–Zn oxides read 0.45 to 0.75, and no oxide of Hf or Zr could be checked. Other temperatures are nearly unchecked, and the cold values can be much lower still, as Si₃N₄'s was at 100 K.", "cautions": ["Some of these results are doubtful; see the notes after them."], "at_300_k_w_per_m_k": 0.817, "along_x_y_and_z_at_300_k_w_per_m_k": [0.858, 0.737, 0.855], "by_temperature_w_per_m_k": {"100 K": 0.412, "150 K": 0.561, "200 K": 0.674, "250 K": 0.756, "300 K": 0.817, "400 K": 0.893, "500 K": 0.936, "600 K": 0.962}, "notes_on_the_results": {"cautions": ["In this cell, some interpolated modes away from Γ are imaginary, and are left out.", "In this cell, halving or doubling the Gaussian changes the value at 100 K by 14%."]}}, "dielectric_response": {"method": "Perturbation theory in r²SCAN+rVV10 by our DFT code, on a shifted 2×2×2 mesh, with the ions' part from the harmonic modes at Γ. One soft mode can dominate that part in a cell.", "known_error": "These weren't themselves checked against measurements. In 356 oxide cells both constants were a median 2% above those of a method in VASP, whose static constant erred by about 25% against measured oxides. That one was 1.6 to 1.8 times too high for five of nine films with much La or Zr, and only 0.4 to 0.6 of the four highest measured constants, those of Nb₂O₅, SrTa₂O₆, LaLuO₃ and a bismuth borate.", "electronic_dielectric_constant": 4.62, "static_dielectric_constant": 23.0, "mean_born_charges_e": {"Hf": 5.22, "La": 4.39, "Nb": 5.71, "O": -2.47, "Ti": 4.44}}, "run_times": ["r²SCAN+rVV10 relaxation, perturbation theory with a field and Allen–Feldman sums in our DFT code (100 atoms): 707 s on 16 vCPUs (AMD EPYC)."]}